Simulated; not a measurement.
{"formula": "CsAgTeF6", "space_group": "P1", "property": "Bader charges", "method": {"name": "r²SCAN, with Bader's analysis of the density", "program": "our DFT code", "known_error": "In our tests on over 100 crystals, our DFT code's and VASP's mean charges of an element differed by 0.01 e in the median, and by about 0.3 e at most, in perchlorates, where our DFT code's match a calculation with all the electrons."}, "notes": ["Sites are numbered by element in the order of the structure's list, and are given only where an element's atoms differ by 0.05 e or more.", "A Bader charge is not an oxidation state: in a salt it's usually smaller, and in an alloy it also counts how the atoms share the space.", "Our own script averages the atoms' charges, and gives any maximum of the density on a bond between two like atoms of a non-metal or metalloid to those atoms.", "The values leave out spin–orbit coupling.", "The remaining notes are on the crystal's structure and ground state.", "r²SCAN puts Cu's and Ag's filled d levels too high, so such a compound's gap is typically 1 to 2 eV too narrow, and can close."], "caution": "The crystal's structure or ground state is in some doubt; see the notes after the results.", "structure": {"cell": {"a": 4.668, "b": 6.306, "c": 6.503, "alpha": 113.01, "beta": 91.71, "gamma": 89.64}, "sites": [["Cs", "1a", 0, 0, 0], ["Ag", "1a", 0.5862, 0.3156, 0.6798], ["Te", "1a", 0.5813, 0.6648, 0.3588], ["F", "1a", 0.4705, 0.3302, 0.2806], ["F", "1a", 0.4825, 0.6585, 0.0487], ["F", "1a", 0.4653, 1.0056, 0.7197], ["F", "1a", 0.9037, 0.51, 0.1929], ["F", "1a", 0.8054, 0.6008, 0.5979], ["F", "1a", 0.8487, 0.9233, 0.4086]], "relaxed_in": "r²SCAN", "starting_structure": "a calculated one from the Alexandria database"}, "values": {"mean_charges_e": {"Cs": 0.94, "Ag": 0.77, "Te": 2.76, "F": -0.74}, "charges_of_unlike_sites_e": {"F1": -0.75, "F2": -0.75, "F3": -0.77, "F4": -0.72, "F5": -0.73, "F6": -0.74}, "mean_basin_volumes_Å3": {"Cs": 35.0, "Ag": 25.4, "Te": 16.1, "F": 15.9}}, "ground_state": {"method": "r²SCAN", "program": "our DFT code", "energy_above_hull_meV_per_atom": 82, "magnetic_order": "none"}, "notes_on_the_results": {"notes": ["The basins leave out 2% of the cell, where the density is under 0.001 electrons per bohr³.", "The remaining notes are on the crystal's structure and ground state.", "The crystal's relaxation moved far from the starting structure."]}, "run_times": {"this_property": ["Our DFT code, r²SCAN single point with Bader charges (9 atoms, 240 k-points): 21 s on 16 vCPUs (Intel Xeon)."]}}